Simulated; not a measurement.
{"material": "amorphous SiO₂/largely crystalline HfO₂ with an oxide layer of 50% Gd and 50% La", "family": "dipole layers between amorphous silica and largely crystalline hafnia", "design": {"dopant": "La", "codopant": "Gd", "share": 50}, "added_cations_1e14_per_cm2": {"Gd": 3.63, "La": 3.63}, "method": "Learned potentials made this structure. NEP89 quenched the two films, and PET-MAD relaxed them, and then, with every mass set to 25 u, melted the middle of the stack at 5000 K, held it at 3200 K for 4.5 ps, cooled it to 1400 K in 9 ps and then to 100 K, and relaxed it. r²SCAN in VASP at 420 eV (PAW, Γ point, dipole correction) then relaxed it for up to 12 steps, towards 0.12 eV/Å. Atoms tagged 0 stayed where the potentials put them, and those tagged 2 moved as one body. A threshold shift is the vacuum step of a blank, which is the same stack with a layer of HfO₂, less this stack's. The learned potential is poor for open 4f shells, so it melted Y in place of Gd, and only the DFT relaxation tells the two apart. There Gd is trivalent, with its 4f electrons held in the core, so their levels are left out of the gap. Our DFT code has no PAW file of Eu, Gd or Yb with 4f in the core, so VASP calculated these cells. The undoped ones are our DFT code's.", "check_against_measurements": "This method missed its check: for six elements, differences between mean shifts were 0.32 V off, where 0.25 was allowed and predicting no change gives 0.44. That supports a large change's direction, and not its size. The other quantities are unchecked. Measured with Gd alone, in other stacks: about −0.35 V from a cap of unknown dose, though +0.11 V without the gate's silicon overlayer (Caraveo-Frescas et al., Applied Physics Letters, 2012).", "limits": "There is no silicon channel, gate metal or fixed charge, and the layer was put at the interface by hand. The potentials have no explicit long-range electrostatics. PET-MAD's energies favour large dipoles more than r²SCAN's do, so it probably exaggerates differences between layers. The slab's free faces can set its gap. The melt's height is fixed by an assumed volume for each oxide, which the added thickness mostly repeats.", "note": "This is one small glass. Its step scatters from glass to glass by 0.6 to 1.2 V, depending on the layer, so only the mean of many is a prediction. A state's shares are of its weight inside VASP's PAW spheres, and another division would give other shares.", "zero_of_the_shifts": "The blank only adds HfO₂ to HfO₂, which should shift nothing, yet its vacuum step lies 0.26 ± 0.05 V from that of the stack with no layer, for an unknown cause. So the zero of these shifts is unsure by about that much, and those from the blank were mostly more negative than the measured ones.", "threshold_shift_of_all_cells_V": {"mean": -0.617, "standard_error": 0.077, "cells": 128, "mean_from_the_stack_with_no_layer": -0.352}, "r2SCAN": {"vacuum_step_hafnia_less_silica_eV": 0.473, "slab_gap_eV": 3.864, "highest_filled_state_shares": {"Si": 0.0, "O": 0.92, "Hf": 0.08, "Gd": 0.0, "La": 0.0}, "lowest_empty_state_shares": {"Si": 0.0, "O": 0.06, "Hf": 0.29, "Gd": 0.05, "La": 0.59}, "threshold_shift_V": -0.869, "largest_force_left_eV_per_angstrom": 0.175, "dopants": {"Gd": {"effective_coordination_number": 4.71, "oxygen_bond_angstrom": 2.259, "share_of_its_oxygens_on_Si": 0.71, "share_of_its_oxygens_on_Hf": 0.33}, "La": {"effective_coordination_number": 5.69, "oxygen_bond_angstrom": 2.468, "share_of_its_oxygens_on_Si": 0.38, "share_of_its_oxygens_on_Hf": 0.62}}, "Si_O_Si_bridges": 40, "oxygens_on_one_Si": 16, "O_O_bonds": 0}, "structure_from_the_learned_potentials": {"cell_angstrom": [10.5, 10.5, 30.0], "elements": "Si O O Si Si Si Si O O Si Si O Si O O O O O O Si O O Si O O O O Si O Si O Si O O O O O O Si O O O Si O Si O Si Si O Si O Si Si O O Si O O O O O O O Si O Si O O O O O O O O O O Hf O O O O O O Hf Hf O Hf Hf Hf Hf O Hf O O Hf Hf Hf O O O O O O Hf Hf O O O O O O O Hf O O Hf O O O O O Hf O Hf O O O O O O O Hf O Hf O Hf Hf O O O Hf O Hf Hf O Gd O O O O O La O La Gd La O O O Gd La Gd O O", "tags": "11100111110010101000110110011010100010101011100001110010100110110111010111121121121111111211121121112122112111212211122121112212122112112111221111111111111111111111", "positions_angstrom": [[6.841, 9.994, 15.283], [4.777, 4.914, 10.424], [1.816, 0.13, 10.333], [3.596, 3.694, 6.44], [5.059, 10.08, 8.26], [6.739, 5.358, 14.312], [4.331, 5.65, 15.909], [10.351, 1.794, 11.301], [8.158, 0.839, 13.089], [2.297, 6.846, 11.878], [6.963, 6.134, 8.027], [6.933, 4.547, 8.318], [0.256, 0.282, 10.839], [4.485, 0.013, 5.05], [8.391, 6.605, 11.46], [4.47, 0.942, 7.564], [8.395, 9.494, 15.152], [0.477, 1.61, 7.707], [4.698, 9.013, 7.112], [1.615, 8.083, 6.899], [6.015, 5.052, 12.87], [10.292, 5.878, 9.14], [4.222, 6.594, 6.393], [0.11, 4.359, 11.216], [8.252, 3.413, 10.559], [10.227, 4.294, 7.049], [6.672, 10.283, 8.426], [3.122, 9.81, 10.786], [5.424, 2.087, 12.436], [5.058, 1.201, 6.047], [6.828, 3.891, 14.994], [3.952, 9.093, 5.648], [9.914, 10.455, 9.506], [4.401, 7.62, 5.112], [2.312, 8.982, 5.69], [0.42, 6.954, 6.826], [7.189, 3.567, 17.795], [8.428, 6.353, 7.325], [4.468, 3.53, 9.58], [5.656, 6.439, 7.135], [0.054, 9.844, 12.118], [4.059, 3.789, 7.988], [3.847, 1.95, 12.037], [3.502, 2.625, 10.574], [7.306, 3.266, 9.25], [4.502, 2.638, 5.596], [7.608, 0.792, 7.528], [0.862, 3.185, 7.524], [8.03, 2.126, 8.399], [7.254, 7.528, 10.817], [5.912, 9.718, 13.949], [0.873, 4.979, 9.926], [9.959, 5.845, 7.566], [2.048, 3.235, 6.424], [7.482, 9.086, 11.017], [10.395, 0.1, 7.961], [6.962, 7.132, 9.264], [1.39, 3.783, 8.951], [3.802, 5.15, 5.792], [4.298, 9.732, 9.651], [3.82, 0.242, 11.947], [8.996, 0.065, 7.098], [8.182, 6.055, 14.474], [5.06, 5.796, 11.781], [0.916, 9.347, 7.7], [9.512, 3.144, 11.578], [5.851, 2.662, 9.639], [2.761, 8.382, 11.454], [6.688, 1.162, 6.212], [1.976, 5.991, 10.522], [2.917, 7.122, 7.308], [5.697, 6.322, 15.173], [3.866, 9.987, 21.36], [9.199, 0.91, 17.412], [9.184, 7.604, 21.177], [6.768, 0.29, 24.95], [5.31, 3.869, 18.636], [1.44, 3.602, 20.267], [8.698, 6.066, 23.31], [2.294, 3.588, 17.87], [4.576, 8.044, 19.208], [9.962, 4.026, 22.569], [9.294, 6.769, 17.524], [8.257, 4.123, 19.382], [8.341, 0.452, 19.084], [6.014, 9.134, 16.456], [0.917, 4.763, 18.645], [5.289, 6.527, 20.526], [0.15, 2.323, 21.518], [5.295, 5.866, 23.82], [9.934, 5.518, 20.01], [5.605, 2.391, 22.019], [1.186, 8.242, 20.288], [3.608, 9.458, 23.778], [5.35, 9.692, 20.261], [10.34, 5.958, 22.032], [7.634, 7.644, 22.604], [3.954, 2.342, 20.726], [1.682, 1.182, 17.372], [0.74, 9.295, 15.044], [6.68, 4.868, 24.794], [3.556, 10.47, 18.932], [0.4, 7.567, 23.074], [5.528, 9.909, 23.76], [0.341, 0.007, 16.667], [6.516, 8.275, 20.998], [7.442, 2.733, 22.86], [6.476, 3.341, 20.283], [6.3, 0.384, 18.929], [6.415, 5.96, 22.111], [2.02, 2.529, 22.695], [4.117, 4.912, 20.058], [2.772, 0.601, 22.523], [6.093, 7.937, 23.93], [9.78, 3.868, 17.978], [9.805, 7.91, 19.185], [10.445, 1.362, 15.023], [6.413, 0.322, 22.143], [4.654, 4.153, 22.797], [4.477, 2.201, 17.914], [3.541, 6.598, 24.322], [2.938, 4.109, 21.73], [3.029, 2.436, 13.316], [2.53, 8.412, 18.762], [8.576, 9.324, 23.221], [9.92, 0.858, 22.665], [8.096, 8.852, 18.534], [8.932, 2.453, 24.9], [1.712, 6.569, 18.15], [1.868, 5.692, 22.288], [4.488, 1.344, 23.346], [2.61, 1.876, 19.125], [9.056, 2.275, 20.127], [8.21, 0.982, 23.781], [4.028, 4.154, 15.356], [10.251, 9.315, 22.014], [8.334, 4.109, 23.995], [9.633, 9.951, 20.168], [3.936, 7.194, 21.781], [1.122, 6.832, 12.971], [2.491, 7.725, 23.078], [1.486, 9.656, 22.826], [4.733, 0.22, 17.253], [9.689, 10.416, 13.818], [6.917, 5.838, 19.221], [5.247, 2.414, 14.605], [3.132, 6.683, 15.571], [5.762, 7.207, 11.479], [9.186, 3.582, 13.075], [6.617, 1.032, 15.819], [0.405, 4.642, 15.508], [8.838, 3.132, 15.902], [1.49, 1.014, 20.63], [1.981, 2.936, 15.506], [6.498, 0.113, 12.019], [0.668, 6.928, 15.929], [3.271, 9.1, 16.889], [3.942, 0.764, 15.494], [4.918, 5.523, 17.425], [9.652, 5.77, 12.869], [3.605, 8.947, 14.704], [7.122, 7.207, 17.407], [3.646, 6.174, 12.501], [0.601, 8.9, 17.837]]}, "structure_after_r2SCAN": {"cell_angstrom": [10.5, 10.5, 30.0], "elements": "Si O O Si Si Si Si O O Si Si O Si O O O O O O Si O O Si O O O O Si O Si O Si O O O O O O Si O O O Si O Si O Si Si O Si O Si Si O O Si O O O O O O O Si O Si O O O O O O O O O O Hf O O O O O O Hf Hf O Hf Hf Hf Hf O Hf O O Hf Hf Hf O O O O O O Hf Hf O O O O O O O Hf O O Hf O O O O O Hf O Hf O O O O O O O Hf O Hf O Hf Hf O O O Hf O Hf Hf O Gd O O O O O La O La Gd La O O O Gd La Gd O O", "tags": "11100111110010101000110110011010100010101011100001110010100110110111010111121121121111111211121121112122112111212211122121112212122112112111221111111111111111111111", "positions_angstrom": [[6.696, 10.228, 15.128], [4.754, 4.917, 10.393], [1.77, 0.136, 10.215], [3.596, 3.694, 6.44], [5.059, 10.08, 8.26], [6.596, 5.553, 14.272], [4.148, 5.844, 15.793], [10.371, 1.846, 11.226], [8.161, 0.966, 12.833], [2.256, 6.896, 11.826], [6.963, 6.134, 8.027], [6.933, 4.547, 8.318], [0.237, 0.316, 10.801], [4.485, 0.013, 5.05], [8.352, 6.599, 11.499], [4.47, 0.942, 7.564], [8.215, 9.643, 14.996], [0.477, 1.61, 7.707], [4.698, 9.013, 7.112], [1.615, 8.083, 6.899], [5.938, 5.103, 12.836], [10.268, 5.86, 9.139], [4.222, 6.594, 6.393], [0.091, 4.375, 11.232], [8.235, 3.414, 10.549], [10.227, 4.294, 7.049], [6.672, 10.283, 8.426], [3.071, 9.856, 10.746], [5.259, 2.208, 12.357], [5.058, 1.201, 6.047], [6.658, 4.125, 15.026], [3.952, 9.093, 5.648], [9.869, 10.464, 9.49], [4.401, 7.62, 5.112], [2.312, 8.982, 5.69], [0.42, 6.954, 6.826], [6.989, 3.656, 17.72], [8.428, 6.353, 7.325], [4.45, 3.532, 9.568], [5.656, 6.439, 7.135], [0.069, 9.91, 12.103], [4.059, 3.789, 7.988], [3.691, 2.018, 11.979], [3.42, 2.634, 10.477], [7.295, 3.268, 9.246], [4.502, 2.638, 5.596], [7.608, 0.792, 7.528], [0.862, 3.185, 7.524], [8.03, 2.126, 8.399], [7.253, 7.538, 10.822], [5.802, 9.97, 13.771], [0.854, 4.975, 9.934], [9.959, 5.845, 7.566], [2.048, 3.235, 6.424], [7.478, 9.099, 11.001], [10.395, 0.1, 7.961], [6.978, 7.129, 9.261], [1.39, 3.783, 8.951], [3.802, 5.15, 5.792], [4.308, 9.785, 9.666], [3.663, 0.317, 11.93], [8.996, 0.065, 7.098], [8.014, 6.273, 14.457], [5.009, 5.842, 11.724], [0.916, 9.347, 7.7], [9.486, 3.153, 11.575], [5.839, 2.654, 9.636], [2.738, 8.418, 11.385], [6.688, 1.162, 6.212], [1.955, 6.016, 10.477], [2.917, 7.122, 7.308], [5.498, 6.535, 15.039], [3.597, 10.143, 21.215], [9.057, 1.062, 17.318], [8.945, 7.793, 21.036], [6.524, 0.483, 24.796], [5.12, 4.068, 18.531], [1.231, 3.799, 20.126], [8.454, 6.26, 23.155], [2.028, 3.829, 17.721], [4.375, 8.285, 19.093], [9.718, 4.219, 22.414], [9.159, 6.988, 17.445], [8.049, 4.297, 19.263], [8.124, 0.648, 18.956], [5.795, 9.411, 16.281], [0.685, 4.992, 18.554], [5.061, 6.748, 20.37], [-0.078, 2.517, 21.393], [5.052, 6.06, 23.665], [9.694, 5.662, 19.912], [5.355, 2.624, 21.893], [0.946, 8.447, 20.206], [3.364, 9.651, 23.623], [5.137, 9.929, 20.174], [10.093, 6.155, 21.906], [7.39, 7.838, 22.449], [3.72, 2.542, 20.6], [1.54, 1.404, 17.226], [0.537, 9.429, 14.984], [6.436, 5.061, 24.639], [3.321, 10.708, 18.851], [0.156, 7.76, 22.919], [5.284, 10.102, 23.605], [0.211, 0.206, 16.567], [6.276, 8.481, 20.867], [7.198, 2.926, 22.706], [6.261, 3.545, 20.18], [6.083, 0.561, 18.779], [6.164, 6.172, 21.958], [1.776, 2.723, 22.54], [3.917, 5.102, 19.932], [2.528, 0.794, 22.368], [5.85, 8.13, 23.775], [9.574, 4.098, 17.827], [9.6, 8.161, 19.074], [10.281, 1.484, 14.917], [6.169, 0.515, 21.988], [4.41, 4.346, 22.642], [4.258, 2.418, 17.807], [3.298, 6.791, 24.167], [2.698, 4.316, 21.585], [2.822, 2.556, 13.198], [2.328, 8.654, 18.708], [8.333, 9.517, 23.066], [9.677, 1.051, 22.51], [7.893, 9.067, 18.389], [8.689, 2.647, 24.745], [1.536, 6.789, 18.109], [1.625, 5.886, 22.133], [4.244, 1.537, 23.192], [2.383, 2.125, 18.995], [8.837, 2.462, 19.982], [7.966, 1.175, 23.626], [3.811, 4.369, 15.214], [10.012, 9.508, 21.891], [8.09, 4.302, 23.84], [9.389, 10.155, 20.052], [3.686, 7.364, 21.618], [1.08, 6.918, 12.902], [2.248, 7.918, 22.923], [1.243, 9.85, 22.671], [4.488, 0.418, 17.209], [9.581, 10.508, 13.727], [6.687, 5.991, 19.075], [5.092, 2.621, 14.508], [2.974, 6.911, 15.493], [5.722, 7.242, 11.414], [9.127, 3.582, 13.07], [6.632, 1.298, 15.593], [0.22, 4.917, 15.194], [8.585, 3.167, 15.854], [1.253, 1.237, 20.472], [1.746, 3.174, 15.337], [6.471, 0.276, 11.794], [0.569, 7.165, 15.871], [3.062, 9.32, 16.818], [3.847, 0.94, 15.398], [4.751, 5.696, 17.296], [9.632, 5.772, 12.991], [3.595, 9.152, 14.628], [6.97, 7.398, 17.229], [3.599, 6.213, 12.444], [0.433, 9.144, 17.783]]}, "run_times": ["melt and quench of 2 cells with the learned potential PET-MAD, 64 runs (164 atoms): 2,233 to 5,214 s each on 4 vCPUs (AMD EPYC, Intel Xeon).", "r²SCAN relaxation in VASP, 128 runs (164 atoms): 1,324 to 6,794 s each on 16 vCPUs (AMD EPYC, Intel Xeon).", "HSE06 single point in VASP, 4 runs (164 atoms): 1,535 to 2,508 s each on 16 vCPUs (AMD EPYC)."]}